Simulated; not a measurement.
{"formula": "Sr2IrSi3", "space_group": "Fmmm", "property": "surface energy and work function", "of": {"face": "(0 0 1)", "termination": "half a plane of Sr, with 2 Si at 1.22 Å beneath it as cut"}, "method": {"name": "r²SCAN on a slab", "program": "dft", "known_error": "In our r²SCAN tests, work functions were 0.2 eV too low on average and up to 0.7 (37 faces of 16 crystals), and five elements' mean surface energies within 21% of measurement; compounds' are untested."}, "notes": ["The surface stress is rough: in our test on one face of a metal, it went from 0.8 to 1.9 N/m with the mesh and the thickness.", "The cut leaves half of one plane on each side, and a face that ends in a whole plane can have very different values.", "The cut breaks 25.6 Sr–Si (3.31 to 3.43 Å), 10.2 Sr–Sr (4.12 Å), 5.1 Si–Si (2.44 Å) and 5.1 Sr–Ir (3.32 Å) bonds per nm², for the two new faces together.", "The slab is bare and stoichiometric. A learned potential (PET-OMat) chose its cut and starting positions, from which r²SCAN relaxed it. A reconstruction may have been missed, and no other thickness was tried.", "The values leave out spin–orbit coupling."], "caution": "Some of these results are doubtful; see the notes after them.", "structure": {"cell": {"a": 8.251, "b": 9.47, "c": 14.265}, "sites": [["Sr", "8f", 0.25, 0.25, 0.25], ["Sr", "8h", 0, 0.2453, 0], ["Ir", "8i", 0, 0, 0.1661], ["Si", "8i", 0, 0, 0.3286], ["Si", "16n", 0.2442, 0, 0.0855]], "relaxed_in": "r²SCAN", "starting_structure": "a calculated one from the Alexandria database", "slab": {"atoms": 48, "thickness_A": 14.3, "surface_cell": {"a": 8.25, "b": 9.47, "gamma": 90.0}}}, "values": {"surface_energy_J_per_m2": 1.11, "work_function_eV": 2.49, "tensile_surface_stress_averaged_over_directions_N_per_m": -0.9, "outer_atoms_move_out_from_slab_middle_A": {"Sr": -0.28}}, "ground_state": {"method": "r²SCAN", "program": "dft", "energy_above_hull_meV_per_atom": 54, "magnetic_order": "none"}, "notes_on_the_results": {"notes": ["Those differ slightly, which adds to the error of any difference between the runs, and can by itself fail a check.", "Another cut of this face gives 1.21 J/m², as the mean of its two sides."]}, "run_times": {"this_property": ["The learned potential PET-OMat, first guess at the structure, which DFT may not use (12 atoms): 11 s on 4 vCPUs (AMD EPYC).", "The learned potential PET-OMat, screening and relaxations of candidate slabs, 3 runs (at most 112 atoms): from 38 s (1 face) to 4.5 min (13 faces) on 16 vCPUs (AMD EPYC), summing to 5.8 min.", "r²SCAN relaxation in a fixed cell, 4 runs (cell with vacuum): from 33 s (48 atoms, 20 k-points, 5 steps) to 2.1 min (36 atoms, 25 k-points, 4 steps) on 16 vCPUs, summing to 4.1 min.", "r²SCAN single point, 7 runs: from 18 s (24 atoms, 81 k-points, cell with vacuum) to 61 s (24 atoms, 420 k-points) on 16 vCPUs, summing to 4.1 min.", "r²SCAN single point (36 atoms, 49 k-points, cell with vacuum): 85 s on 16 vCPUs (Intel Xeon).", "Together these used 4.1 vCPU-hours.", "These runs were for 4 cuts of its faces together."]}}